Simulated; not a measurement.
{"formula": "YPtSb", "space_group": "F-43m", "property": "Seebeck coefficient against doping and temperature", "of": {"carriers": "holes"}, "method": {"name": "Boltzmann equation at a constant relaxation time, on HSE06's bands with spin–orbit coupling, as our own script fitted them to its levels and r²SCAN's", "program": "The DFT code and BoltzTraP2 26.3.1", "known_error": "In our tests on 16 doped crystals with gaps under 1 eV in r²SCAN, it missed 66 measured coefficients by 20 μV/K in the median, and nine in ten by under 70."}, "notes": ["BoltzTraP2 interpolated the bands from 135 k-points that symmetry leaves distinct, and misses further points near the edges by about 1 meV.", "In an intermetallic compound of a transition metal, HSE06 can make the gap far too wide.", "Each mass is that of one parabolic band with as many holes and the same conductivity or Seebeck coefficient. Those are of the holes alone, and count the undoped crystal's own among them.", "While one sign of carrier conducts, the coefficient depends on how the relaxation time changes with energy, and not on its length. The second set of values has scattering in proportion to the density of states, which in doped crystals missed measurements by more, nearly always falling short, and sometimes had the wrong sign.", "The highest power factor is sought among the dopings of 10¹⁷ to 10²¹ per cm³ that give the coefficient the carriers' own sign, and leave the Fermi level within 0.5 eV of the gap.", "Doping only moves the Fermi level in the static crystal's bands, which is crude at 10²¹ per cm³. Phonon drag and polarons are left out, and whether the crystal can be so doped or so heated isn't calculated.", "The remaining notes are on the crystal's structure and ground state.", "The ground state's two gaps alone don't show whether spin–orbit coupling has inverted the bands.", "With spin–orbit coupling a gap in r²SCAN is usually too narrow, unless the bands are inverted, so it needn't be nearer the real one than the gap without."], "caution": "Some of these results are doubtful; see the notes after them.", "structure": {"cell": {"a": 6.585}, "sites": [["Y", "4a", 0, 0, 0], ["Pt", "4c", 0.25, 0.25, 0.25], ["Sb", "4b", 0.5, 0.5, 0.5]], "relaxed_in": "r²SCAN", "starting_structure": "a measured one from the Crystallography Open Database"}, "values": {"net_doping_per_cm3": [1e+18, 1e+19, 1e+20, 1e+21], "seebeck_coefficient_microvolt_per_K": {"300 K": [350, 167, 51, null], "600 K": [439, 254, 100, null], "900 K": [218, 298, 143, null]}, "seebeck_coefficient_with_scattering_by_density_of_states_microvolt_per_K": {"300 K": [295, 119, 20, null], "600 K": [379, 194, 48, null], "900 K": [289, 238, 77, null]}, "conductivity_over_relaxation_time_1e18_per_ohm_m_s": {"300 K": [0.13, 1.3, 10, null], "600 K": [0.12, 1.2, 10, null], "900 K": [0.3, 1.1, 9.4, null]}, "undoped_seebeck_coefficient_microvolt_per_K": {"300 K": 292, "600 K": 207, "900 K": 118}, "undoped_seebeck_coefficient_with_scattering_by_density_of_states_microvolt_per_K": {"300 K": -443, "600 K": 250, "900 K": 260}, "undoped_conductivity_over_relaxation_time_1e18_per_ohm_m_s": {"300 K": 1.3e-05, "600 K": 0.018, "900 K": 0.26}, "undoped_carriers_of_each_sign_per_cm3": {"300 K": 61000000000000.0, "600 K": 1e+17, "900 K": 1.7e+18}, "fermi_level_below_the_valence_band_top_eV": {"300 K": [-0.04, 0.04, 0.2, null], "600 K": [-0.14, -0.01, 0.19, null], "900 K": [-0.2, -0.08, 0.16, null]}, "conductivity_mass_in_electron_masses": {"300 K": [0.21, 0.22, 0.27, null], "600 K": [0.23, 0.24, 0.28, null], "900 K": [0.26, 0.26, 0.3, null]}, "seebeck_mass_in_electron_masses": {"300 K": [0.33, 0.33, 0.37, null], "600 K": [0.35, 0.35, 0.39, null], "900 K": [0.37, 0.37, 0.41, null]}, "highest_power_factor_over_relaxation_time_1e10_W_per_m_K2_s": {"300 K": 3.7, "600 K": 10, "900 K": 19}, "doping_at_that_power_factor_per_cm3": {"300 K": 2e+19, "600 K": 6e+19, "900 K": 2e+20}, "seebeck_coefficient_at_that_power_factor_microvolt_per_K": {"300 K": 136, "600 K": 131, "900 K": 118}, "gap_of_these_bands_eV": 0.58}, "ground_state": {"method": "r²SCAN", "program": "dft", "energy_above_hull_meV_per_atom": 0, "magnetic_order": "none"}, "notes_on_the_results": {"notes": ["The bands are r²SCAN's, corrected by a fit to HSE06's own levels at 77 k-points. Near the edges the fit misses a point that is left out of it by about 2 meV, on average.", "The bands have a gap of 0.58 eV, against a gap of 0.25 eV in r²SCAN with spin–orbit coupling.", "Within 0.3 eV of their top, the valence bands have maxima at Γ (one valley, shared by 2 bands).", "The undoped crystal's own electrons and holes change the coefficient by 10 μV/K or more up to 10¹⁹ per cm³ at 900 K, and the second set's often at heavier doping and lower temperature too. Those values hang on the gap, and on giving electrons and holes the same relaxation time.", "The undoped values hang on the gap, and the coefficient above all on the assumption that electrons and holes have the same relaxation time. At 300 K the two sets disagree even in its sign, so the bands alone don't settle it. At 300 K they hold only for a perfect crystal, since a real one's defects can outnumber so few carriers. At 300 K the coefficient can be tens of μV/K off, since the sums count no state over 18 kT from the Fermi level.", "A null Seebeck coefficient at one doping is where the Fermi level would lie over 0.5 eV beyond the gap, which wasn't calculated.", "The remaining notes are on the crystal's structure and ground state.", "Without spin–orbit coupling, a narrow gap in r²SCAN of a compound of Sb, Te, Hg or Tl can be too wide as well as too narrow."]}, "run_times": {"this_property": ["r²SCAN+SOC single point with band energies, 7 runs (3 atoms, 7×7×7 k-mesh): from 8 s (bands at 13 k-points) to 21 s (bands at 71 k-points) on 4 vCPUs (AMD EPYC), summing to 88 s.", "Gaussian-process model of a hybrid's correction to the bands, 4 runs: 1 s each on 4 vCPUs (Intel Xeon), summing to 4 s.", "HSE06+SOC single point with band energies, 3 runs (3 atoms, 5×5×5 k-mesh, light settings): from 59 s (bands at 20 k-points) to 79 s (bands at 27 k-points) on 16 vCPUs (AMD EPYC), summing to 3.4 min.", "BoltzTraP2, band interpolation and Boltzmann transport (3 atoms, 14 bands, 135 irreducible k-points): 17 s on 4 vCPUs (Intel Xeon).", "BoltzTraP2, band interpolation and search for valleys (3 atoms, 14 bands, 135 irreducible k-points): 20 s on 4 vCPUs (Intel Xeon).", "Together these used 63 vCPU-minutes."]}}